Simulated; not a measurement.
{"formula": "LaGeBO5", "space_group": "P3_1", "property": "point defect", "of": {"defect": "F on O's site", "site": ["O", "3a", 0.5478, 0.3897, 0.6564]}, "method": {"name": "HSE06 supercell at one k-point, with the atoms held where r²SCAN left them after a search in PBEsol, and corrected for its size", "program": "VASP 6.6.1, with our DFT code for the band gap and the permittivities, and pydefect 0.10.1 for the correction"}, "notes": ["Only the nearest neighbours are listed, so longer bonds may be left out.", "The remaining notes are on the crystal's structure and ground state.", "The gap in r²SCAN is typically 20 to 30% too narrow, by our tests."], "caution": "Some of these results are doubtful; see the notes after them.", "structure": {"cell": {"a": 7.016, "c": 6.866}, "sites": [["La", "3a", 0.0017, 0.412, 0], ["Ge", "3a", 0.4207, 0.006, 0.167], ["B", "3a", 0.0144, 0.8992, 0.9736], ["O", "3a", 0.0137, 0.0571, 0.11], ["O", "3a", 0.1394, 0.6126, 0.6728], ["O", "3a", 0.1549, 0.3479, 0.3452], ["O", "3a", 0.3266, 0.1419, 0.3257], ["O", "3a", 0.5478, 0.3897, 0.6564]], "relaxed_in": "r²SCAN", "starting_structure": "a measured one from the Crystallography Open Database"}, "values": {"host_band_gap_eV": 6.09, "stable_charges": [1, -1], "transition_levels": [{"charges": "+1/-1", "above_valence_band_eV": 3.43, "below_conduction_band_eV": 2.67}]}, "ground_state": {"method": "r²SCAN", "program": "our DFT code", "energy_above_hull_meV_per_atom": 0, "magnetic_order": "none"}, "notes_on_the_results": {"notes": ["Charges from +1 to −1 were calculated, in a supercell of 72 atoms whose images lie 9.8 Å apart. There, at one mean-value k-point, away from Γ, VASP relaxed 13 defect structures with PBEsol, and then, with r²SCAN, the best at each charge that the defect held. A relaxation stops, often at its first step in the second functional, once it is predicted to gain under 4 meV more in the first or 8 meV in the second, and that gain is counted. One that runs out of steps may have up to 50 meV left. The size correction (after Kumagai and Oba) uses a static permittivity of 11.3 to 11.8 by axis. Of three sites it is on the one that is lowest at a charge of +1, by 0.26 and 0.34 eV in PBEsol. Its other charges were started only there, and on another site its levels may differ. Of the five sites that O has, only three were calculated.", "VASP then ran HSE06 on three of the defect's structures and on the perfect cell, with the atoms held. Those are the states that were stable in r²SCAN or might become so, and the hybrid hasn't tested any other charge. The valence-band top is the perfect cell's highest level, moved by r²SCAN's step from its k-point to the true top, and the gap of 6.1 eV is HSE06's by our DFT code.", "As the Fermi level rises through the gap, the defect's charge goes from +1 to −1. (+1/−1) lies 3.43 eV above the valence-band top and 2.67 eV below the conduction-band bottom. It takes more than one electron at once (negative U), and there the charge 0 lies 0.59 eV higher.", "Counting from the valence-band top, the study from r²SCAN's energies, in the same gap, has (+1/−1) at 3.29 eV.", "At a charge of +1, it has 1 Ge at 1.81 Å and 1 La at 2.55 Å, where O had 1 Ge at 1.72 Å and 2 La at 2.41 to 2.56 Å (of which 1 La is now 2.80 Å away). At a charge of −1, it has 2 Ge at 2.41 to 2.55 Å, 2 La at 2.49 Å and 4 O at 2.53 to 2.80 Å, where O had 1 Ge at 1.72 Å, 2 La at 2.41 to 2.56 Å and 2 O at 2.64 to 2.81 Å, and lies 0.8 Å off the site, and one O atom has moved 1.1 Å away from the defect's site.", "Much of the conduction-band bottom lies on La, whose 4f levels r²SCAN misplaces, so the defect's levels are less sure than usual.", "HSE06 often makes so wide a gap too narrow, by a few tenths of an eV or, in the widest, by over 2 eV, so levels may lie further from one edge or both than is given, and one just inside the true gap may be missed."], "on_the_method": {"known_error": "Twenty donors' levels were 0.13 eV from measured ones on average, but the eight deeper than 0.1 eV were 0.3 off and the worst 1.2."}}, "run_times": {"this_property": ["Our DFT code, r²SCAN single point (24 atoms, 4×4×4 k-mesh): 19 s on 4 vCPUs (Intel Xeon 6975P-C).", "Our DFT code, HSE06 single point with band energies (24 atoms, 18 k-points, bands at 2 k-points): 72 s on 16 vCPUs (AMD EPYC).", "Our DFT code, r²SCAN single point with band energies (24 atoms, 80 k-points, bands at 4 k-points): 22 s on 4 vCPUs (AMD EPYC).", "Our DFT code, r²SCAN DFPT Γ-point phonons, permittivity and Born charges with their ground state (24 atoms, 4×4×4 k-mesh, further k-points of its own for the field's response): 65 s on 16 vCPUs (AMD EPYC).", "pydefect, finite-size charge corrections, 14 runs: 2 to 3 s each on 4 vCPUs, summing to 31 s.", "Its runs, timed or not, include those on the perfect crystal, and the semilocal search for the defect's structures."]}}